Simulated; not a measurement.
{"material": "amorphous Ge₆₁Si₃₉ oxide", "family": "optical oxide films and glasses", "design": {"base": "Ge", "second": "Si", "second_percent": 39, "third": null, "third_percent": 0, "fourth": null, "fourth_percent": 0}, "nominal_atomic_percent": {"Ge": 20.33, "O": 66.67, "Si": 13.0}, "method": "One cell of this glass, which learned potentials quenched from the melt and DFT then relaxed. One cell's values scatter about the glass's. Springs kept the hot anions from pairing. So fast a quench leaves more disorder than a real glass has, and the composition may really crystallise or unmix. VASP then calculated the cells in r²SCAN+rVV10 at one k-point, without spin. A cell counts as relaxed if no force is over 0.15 eV/Å. A learned potential proposes how the ions follow a strain or a field, and directions in which it slides are pinned. That can leave one cell's modulus a fifth too high. The moduli are Voigt's averages, an upper bound. Neighbours are counted within 1.32 times the cation's usual distance to its three nearest anions, and their means are over the cations. The mean bond length averages each kind of bond's median. The formation energy is from the elements' crystals and molecules, whose runs had their own cutoff and k-meshes, with no correction. The electrons' responses are plain r²SCAN's. The spectrum is of independent electrons on a finer mesh, with the empty bands raised by HSE06's shift. Tauc's line is fitted where α is 30,000 to 200,000 per cm, and no gap is given where it ends well below the cells' lowest transitions. The index is at 633 nm, from ε∞ in a finite field, with that spectrum's dispersion.", "check_against_measurements": {"summary": "Against measurements on dense films and bulk glasses of oxides and oxynitrides, this method's mean error, and its root-mean-square error in a change, were: density 1% low and 5% (45 cases); Young's modulus 18% low and 21% (29 cases); index 1% high and 3% (34 cases); dielectric constant κ 3% low and 37% (76 cases); Tauc gap 13% low and 23% (31 cases, and 1 with no value). Over amorphous materials of all sorts, they were 1% high and 2% for 50 bond lengths, and 1% high and 13% for 53 coordination numbers. No formation energy or thermal conductivity was compared.", "properties": {"density": {"bar": "met", "least_change_taken_as_resolved": "12%"}, "Young's modulus": {"bar": "missed, with an error in a change of 21% (23% among films), against a bar of 11% and 64% for predicting no change", "least_change_taken_as_resolved": "26%"}, "refractive index": {"bar": "missed, with an error in a change of 4.1% among films, against a bar of 3.5% and 19% for predicting no change", "least_change_taken_as_resolved": "7%"}, "dielectric constant κ": {"bar": "missed, with an error in a change of 37% (45% among films), against a bar of 15% and 90% for predicting no change", "least_change_taken_as_resolved": "57%"}, "Tauc gap": {"bar": "missed, with an error in a change of 23%, against a bar of 9% and 39% for predicting no change", "least_change_taken_as_resolved": "26%"}, "mean bond length": {"bar": "missed, with an error in a change of 2.7% among films, against a bar of 2% and 22% for predicting no change", "least_change_taken_as_resolved": "4%"}, "mean coordination number": {"bar": "missed, with an error in a change of 13% (15% among films), against a bar of 10% and 69% for predicting no change", "least_change_taken_as_resolved": "17%"}}}, "atoms_in_the_cell": {"Ge": 20, "O": 66, "Si": 13}, "density_g_per_cm3": 3.025, "youngs_modulus_gpa": 51.151, "mean_coordination": 3.97, "mean_bond_length_angstrom": 1.697, "formation_energy_ev_per_atom": -2.195, "static_dielectric_constant": 4.644, "refractive_index": 1.541, "tauc_gap_ev": 5.351, "bulk_modulus_gpa": 32.75, "shear_modulus_gpa": 20.631, "electronic_dielectric_constant": 2.338, "hse06_gap_between_levels_at_gamma_ev": 4.427, "failures": [], "structure_from_the_learned_potential": {"cubic_cell_side_angstrom": 11.674, "positions_angstrom": {"Ge": [[4.603, 10.359, 11.622], [3.767, 3.847, 10.721], [9.246, 1.5, 5.861], [2.809, 7.687, 9.298], [8.683, 8.715, 9.299], [5.901, 9.502, 3.903], [2.103, 2.901, 3.208], [2.888, 6.459, 6.602], [0.134, 0.926, 9.751], [7.474, 5.667, 3.962], [10.511, 5.812, 6.841], [8.714, 8.239, 2.828], [3.512, 3.307, 5.943], [0.015, 5.455, 3.766], [6.663, 2.921, 5.227], [0.067, 8.505, 2.731], [7.315, 4.07, 1.267], [3.048, 8.919, 2.258], [11.271, 4.937, 0.802], [10.167, 7.638, 0.145]], "O": [[0.436, 7.129, 3.726], [5.314, 4.02, 9.961], [8.781, 5.86, 6.605], [2.468, 3.656, 9.59], [4.996, 11.569, 10.616], [0.259, 0.805, 11.482], [4.411, 8.401, 9.329], [8.572, 3.085, 1.953], [10.412, 5.959, 11.346], [7.327, 4.885, 8.689], [7.539, 1.769, 6.218], [1.51, 9.459, 2.938], [10.817, 2.304, 9.271], [11.621, 9.745, 6.843], [8.763, 7.672, 1.182], [5.23, 3.655, 5.857], [4.343, 8.898, 3.421], [7.233, 9.145, 2.834], [1.565, 8.675, 8.57], [4.238, 7.434, 6.175], [11.609, 8.13, 1.018], [1.391, 4.458, 3.433], [5.365, 8.764, 0.03], [8.727, 6.9, 3.977], [7.82, 4.142, 4.73], [3.654, 3.115, 2.468], [3.665, 2.377, 11.666], [2.899, 6.22, 8.342], [1.091, 1.879, 2.197], [6.277, 8.891, 5.483], [10.174, 9.171, 3.203], [3.287, 10.18, 1.059], [10.149, 2.728, 6.662], [11.056, 11.262, 8.939], [9.88, 8.818, 10.573], [11.162, 5.117, 5.382], [9.165, 9.739, 7.995], [1.256, 5.425, 0.796], [6.568, 7.015, 7.309], [5.026, 0.851, 1.846], [10.78, 4.726, 8.176], [7.027, 5.442, 2.29], [6.106, 6.569, 10.343], [7.611, 4.613, 11.313], [9.419, 1.671, 4.135], [10.586, 5.159, 2.422], [6.108, 2.143, 3.779], [1.765, 1.117, 9.136], [10.269, 1.14, 1.746], [2.763, 4.899, 5.872], [6.083, 6.352, 4.738], [9.896, 0.003, 6.45], [2.61, 2.319, 4.796], [3.452, 2.421, 7.446], [11.088, 7.32, 7.475], [5.844, 11.226, 3.992], [2.21, 7.383, 10.888], [8.706, 7.027, 8.919], [0.957, 3.011, 7.515], [5.868, 3.171, 1.063], [1.607, 7.58, 6.169], [7.707, 0.616, 2.377], [7.01, 9.024, 9.685], [11.257, 3.253, 0.416], [3.68, 5.322, 11.668], [2.942, 7.261, 1.713]], "Si": [[2.512, 6.358, 0.437], [6.201, 0.747, 2.984], [0.655, 8.341, 7.25], [10.451, 10.638, 7.565], [7.831, 6.179, 7.87], [8.974, 1.629, 2.571], [2.194, 2.528, 8.451], [11.586, 1.792, 1.059], [4.535, 2.341, 1.356], [5.763, 8.141, 10.236], [6.57, 5.018, 10.125], [11.067, 3.16, 7.913], [5.814, 7.402, 5.937]]}}, "structure_relaxed_by_dft": {"cubic_cell_side_angstrom": 11.641, "positions_angstrom": {"Ge": [[4.619, 10.342, 11.589], [3.741, 3.84, 10.685], [9.211, 1.508, 5.846], [2.805, 7.672, 9.278], [8.669, 8.687, 9.267], [5.894, 9.486, 3.907], [2.092, 2.877, 3.201], [2.879, 6.44, 6.58], [0.131, 0.904, 9.723], [7.468, 5.658, 3.958], [10.481, 5.807, 6.836], [8.699, 8.221, 2.811], [3.498, 3.29, 5.934], [0.007, 5.44, 3.76], [6.637, 2.922, 5.216], [0.079, 8.486, 2.724], [7.285, 4.065, 1.256], [3.047, 8.901, 2.25], [11.24, 4.909, 0.799], [10.156, 7.609, 0.132]], "O": [[0.452, 7.109, 3.717], [5.283, 3.994, 9.91], [8.753, 5.861, 6.575], [2.427, 3.656, 9.564], [5.024, 11.552, 10.58], [0.268, 0.771, 11.452], [4.4, 8.397, 9.323], [8.548, 3.085, 1.94], [10.391, 5.927, 11.294], [7.304, 4.849, 8.642], [7.501, 1.754, 6.198], [1.516, 9.455, 2.939], [10.777, 2.282, 9.249], [11.591, 9.727, 6.796], [8.744, 7.647, 1.164], [5.213, 3.665, 5.86], [4.346, 8.87, 3.41], [7.218, 9.132, 2.824], [1.575, 8.667, 8.533], [4.219, 7.433, 6.159], [11.601, 8.09, 1.012], [1.374, 4.43, 3.419], [5.369, 8.734, 0.055], [8.732, 6.883, 3.964], [7.814, 4.127, 4.723], [3.638, 3.111, 2.454], [3.631, 2.361, 11.62], [2.905, 6.199, 8.325], [1.087, 1.836, 2.204], [6.276, 8.88, 5.488], [10.153, 9.163, 3.19], [3.28, 10.16, 1.044], [10.092, 2.749, 6.65], [11.015, 11.21, 8.911], [9.883, 8.798, 10.526], [11.138, 5.104, 5.384], [9.134, 9.693, 7.942], [1.263, 5.383, 0.798], [6.54, 7.005, 7.312], [5.0, 0.843, 1.836], [10.743, 4.724, 8.179], [6.995, 5.432, 2.289], [6.081, 6.539, 10.301], [7.588, 4.597, 11.267], [9.387, 1.68, 4.12], [10.54, 5.153, 2.412], [6.078, 2.164, 3.756], [1.761, 1.1, 9.109], [10.229, 1.121, 1.736], [2.741, 4.879, 5.851], [6.075, 6.344, 4.736], [9.871, 0.013, 6.421], [2.608, 2.29, 4.787], [3.446, 2.408, 7.44], [11.051, 7.316, 7.477], [5.822, 11.212, 4.003], [2.19, 7.362, 10.862], [8.682, 6.991, 8.912], [0.94, 2.991, 7.486], [5.838, 3.167, 1.043], [1.587, 7.545, 6.143], [7.671, 0.618, 2.366], [7.0, 8.999, 9.668], [11.236, 3.222, 0.418], [3.682, 5.312, 11.637], [2.928, 7.24, 1.72]], "Si": [[2.503, 6.339, 0.443], [6.17, 0.756, 2.979], [0.656, 8.33, 7.223], [10.418, 10.603, 7.525], [7.805, 6.158, 7.849], [8.941, 1.628, 2.557], [2.176, 2.516, 8.428], [11.555, 1.76, 1.06], [4.51, 2.329, 1.339], [5.753, 8.115, 10.22], [6.545, 4.987, 10.077], [11.021, 3.158, 7.902], [5.798, 7.393, 5.935]]}}, "run_times": ["melt and quench on the learned potential PET-MAD-S 1.6 (with VASP's single points, to correct its pressure), 6 runs (99 to 102 atoms): 4,999 to 11,145 s each on 4 vCPUs (AMD EPYC, Intel Xeon).", "r²SCAN+rVV10 relaxation in VASP, 6 runs (99 to 102 atoms): 774 to 1,447 s each on 16 vCPUs (AMD EPYC, Intel Xeon).", "r²SCAN response to a field in VASP, 4 runs (99 to 102 atoms): 2,429 to 3,544 s each on 16 vCPUs (AMD EPYC).", "r²SCAN+rVV10 force constants in VASP, 4 runs (99 to 102 atoms): 1,358 to 2,864 s each on 16 vCPUs (AMD EPYC).", "r²SCAN+rVV10 elastic constants in VASP, 6 runs (99 to 102 atoms): 1,777 to 3,150 s each on 16 vCPUs (AMD EPYC).", "HSE06 levels in VASP, 4 runs (99 to 102 atoms): 210 to 480 s each on 16 vCPUs (AMD EPYC).", "r²SCAN optical spectrum in VASP, 4 runs (99 to 102 atoms): 868 to 1,106 s each on 16 vCPUs (AMD EPYC)."]}